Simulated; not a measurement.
{"formula": "Bi2SbSe4", "space_group": "C2/m", "property": "electric field gradients and quadrupole couplings", "method": {"name": "r²SCAN+rVV10", "program": "dft", "known_error": "In our tests on 74 crystals, 83 quadrupole couplings of various elements lay typically 10% from the measured ones, and within 25% four times in five, though small ones can be far off."}, "notes": ["The gradients are for atoms at rest. Vzz is the tensor's principal value of largest size. A coupling is the size of eQVzz/h, for the isotope's tabulated quadrupole moment Q (Stone, IAEA, INDC(NDS)-0833, 2021, and for Bi arXiv:2503.19488). A site's number counts its element's sites in the structure's order. The gradients are calculated with harder PAW data than usual, which can change the gradients at elements other than Bi by about a tenth.", "Spin–orbit coupling is left out, which can move the gradients at and beside Bi and Sb. In our tests it moved some heavy elements' by next to nothing, and Bi's in Bi₂Se₃ by over half."], "caution": "Some of these results are doubtful; see the notes after them.", "structure": {"cell": {"a": 15.426, "b": 4.018, "c": 7.391, "beta": 113.3}, "sites": [["Bi", "4i", 0.2676, 0, 0.2806], ["Sb", "2a", 0, 0, 0], ["Se", "4i", 0.1246, 0, 0.4493], ["Se", "4i", 0.3749, 0, 0.0246]], "relaxed_in": "r²SCAN+rVV10", "starting_structure": "a calculated one from the Alexandria database"}, "values": {"sites": {"Bi": {"Vzz_1e21_V_per_m2": -22.1, "asymmetry": 0.45, "Vzz_axis": "along b", "isotope": "209Bi", "quadrupole_coupling_size_MHz": 225, "highest_NQR_line_MHz": 36.9}, "Sb": {"Vzz_1e21_V_per_m2": -27.2, "asymmetry": 0.04, "isotope": "121Sb", "quadrupole_coupling_size_MHz": 357, "highest_NQR_line_MHz": 107}, "Se1": {"Vzz_1e21_V_per_m2": 12.8, "asymmetry": 0.58}, "Se2": {"Vzz_1e21_V_per_m2": -10.3, "asymmetry": 0.53}}}, "ground_state": {"method": "r²SCAN+rVV10", "program": "dft", "energy_above_hull_meV_per_atom": 129, "magnetic_order": "none"}, "notes_on_the_results": {"notes": ["By Löwdin's projections, Bi's p orbital along the axis of Vzz holds 0.86 electrons, and the two across it 0.77 each on average. These counts move charge from anions to cations, so they compare only between sites with like neighbours, and to about 0.03 electron. In our tests an imbalance of under 0.2 electron followed the gradient poorly.", "At Sb, Se1 and Se2, a coarser mesh of k-points may change the gradient by up to a quarter, or by 0.04 × 10²¹ V/m² where it is small.", "The remaining notes are on the crystal's structure and ground state.", "Spin–orbit coupling takes the ground state's density of states at the Fermi level from 0.28 to 0.36 per eV per atom."]}, "run_times": {"this_property": ["r²SCAN+rVV10 single point with electric field gradients, 2 runs (7 atoms, 800 eV cutoff): 55 s (1,024 k-points) and 88 s (2,000 k-points) on 16 vCPUs (AMD EPYC).", "r²SCAN+rVV10 single point (7 atoms, 432 k-points): 18 s on 16 vCPUs (AMD EPYC).", "Together these used 43 vCPU-minutes."]}}